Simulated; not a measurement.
{"formula": "In7GaO12", "space_group": "C2/c", "property": "point defect", "of": {"defect": "Sn on In's site", "site": ["In", "4e", 0, 0.7093, 0.25]}, "method": {"name": "DD-RSH-CAM supercell at one k-point, with the atoms held where r²SCAN left them after a search in PBEsol, and corrected for its size", "program": "VASP 6.6.1, with our DFT code for the band gap and the permittivities, and pydefect 0.10.1 for the correction", "known_error": "Seventeen donors' levels were 0.19 eV from measured ones on average, but the six deeper than 0.1 eV were 0.4 off and the worst 1.7."}, "notes": ["Charges from +1 to −1 were calculated, in a supercell of 80 atoms whose images lie 10.0 Å apart. There, at one mean-value k-point, away from Γ, VASP relaxed ten defect structures with PBEsol, and then, with r²SCAN, the best at each charge that the defect held. A relaxation stops, often at its first step in the second functional, once it is predicted to gain under 4 meV more in the first or 8 meV in the second, and that gain is counted. One that runs out of steps may have up to 50 meV left. The size correction (after Kumagai and Oba) uses a static permittivity of 10.8 to 11.0 by axis. Of three sites it is on the one that is lowest at a charge of +1, by 0.01 and 0.07 eV in PBEsol. Its other charges were started only there, and on another site its levels may differ. Of the five sites that In has, only three were calculated.", "Only the nearest neighbours are listed, so longer bonds may be left out.", "The remaining notes are on the crystal's structure and ground state.", "The gap of an oxide of Zn, Cd, In or tetravalent Sn in r²SCAN is often half the real one."], "caution": "Some of these results are doubtful; see the notes after them.", "values": {"host_band_gap_eV": 3.75, "stable_charges": [1, 0], "transition_levels": [{"charges": "+1/0", "above_valence_band_eV": 3.73, "below_conduction_band_eV": 0.02, "kind": "shallow donor"}]}, "structure": {"cell": {"a": 14.171, "b": 10.045, "c": 10.043, "beta": 134.84}, "sites": [["In", "4a", 0, 0, 0], ["In", "4e", 0, 0.2204, 0.25], ["In", "4e", 0, 0.7093, 0.25], ["In", "8f", 0.2148, 0.2512, 0.7178], ["In", "8f", 0.2446, 0.4973, 0.5299], ["Ga", "4b", 0, 0.5, 0], ["O", "8f", 0.0841, 0.3729, 0.4545], ["O", "8f", 0.098, 0.1341, 0.7419], ["O", "8f", 0.1269, 0.3665, 0.0392], ["O", "8f", 0.1336, 0.4155, 0.7617], ["O", "8f", 0.1346, 0.1396, 0.2293], ["O", "8f", 0.1398, 0.0983, 0.5065]], "relaxed_in": "r²SCAN", "starting_structure": "an ordered model of a disordered alloy, made by putting other elements into a structure from the Materials Project or the Crystallography Open Database and relaxing it with the learned potential PET-OMat"}, "ground_state": {"method": "r²SCAN", "program": "our DFT code", "energy_above_hull_meV_per_atom": 19, "magnetic_order": "none"}, "notes_on_the_results": {"notes": ["VASP then ran DD-RSH-CAM on two of the defect's structures and on the perfect cell, with the atoms held. Those are the states that were stable in r²SCAN or might become so, and the hybrid hasn't tested any other charge. The valence-band top is the perfect cell's highest level, moved by r²SCAN's step from its k-point to the true top, and the gap of 3.8 eV is DD-RSH-CAM's by our DFT code. DD-RSH-CAM's share of exact exchange falls from 100% at short range to 23% at long range, which is the inverse of the crystal's electronic permittivity, and is half way between at 0.3 Å.", "As the Fermi level rises through the gap, the defect's charge goes from +1 to 0. (+1/0) is shallow: no deeper state of its electron was found, and a hydrogen-like model with a calculated band mass of 0.21 free-electron masses binds it by roughly 0.024 eV. No negative state was found to be stable in the gap.", "Counting from the valence-band top, the study from r²SCAN's energies, in HSE06's gap of 2.7 eV, has (+1/0) shallow, about 0.024 eV from the conduction-band bottom by a hydrogen-like model.", "At a charge of +1, it has 6 O at 2.07 to 2.12 Å, where In had 6 O at 2.14 to 2.21 Å.", "In DD-RSH-CAM some of the charge is in a band at a charge of 0, so that state is left out.", "At a charge of −1 the extra electrons spread widely from each of the search's usual starting structures that settled in PBEsol, whose conduction band lies too low. So four distorted starting structures were relaxed again at a k-point where that band lies 1.59 eV higher. None gave a settled structure with those electrons localised in the gap. A DX centre isn't ruled out.", "These further numbers aren't settled. A state at a charge of 0 isn't counted, since some of the charge is in a band. If it is counted, then by DD-RSH-CAM's own states, at +1 and 0, (+1/0) lies 0.37 eV inside the conduction band. The energy of so spread an electron depends on the cell. At its one k-point, the perfect crystal's lowest empty level lies 1.01 eV above the conduction-band bottom, and the electron gains up to 0.41 eV by exchange with itself.", "A shallow level's depth isn't the hybrid's own, since the model takes its mass and permittivity from the study in r²SCAN. In our tests on nine oxides of Zn, Cd or main-group metals, DD-RSH-CAM's gap was always wider than the measured one, by 0.7 eV on average. So this gap may be too wide, and levels may lie nearer one edge or both than is given."]}, "run_times": {"this_property": ["Our DFT code, r²SCAN DFPT permittivity and Born charges with their ground state (40 atoms, 3×3×3 k-mesh, further k-points of its own for the field's response): 5.6 min on 16 vCPUs (AMD EPYC).", "Our DFT code, RPA@r²SCAN dielectric matrix at one q-point with its ground state (40 atoms, 1 k-point, 2,114 empty bands, 100 eV screening cutoff): 70 s on 16 vCPUs (AMD EPYC).", "Our DFT code, DD-RSH-CAM single point (40 atoms, 3×3×3 k-mesh): 3.0 min on 32 vCPUs (AMD EPYC).", "Our DFT code, DD-RSH-CAM's screened stand-in single point with band energies (40 atoms, 3×3×3 k-mesh, bands at 3 k-points): 3.7 min on 32 vCPUs (AMD EPYC).", "Our DFT code, r²SCAN single point (40 atoms, 24 k-points): 13 s on 4 vCPUs (AMD EPYC).", "Our DFT code, HSE06 single point with band energies (40 atoms, 3×3×3 k-mesh, bands at 3 k-points): 5.2 min on 32 vCPUs (AMD EPYC).", "Our DFT code, r²SCAN single point with band energies (40 atoms, 32 k-points, bands at 4 k-points): 14 s on 16 vCPUs (AMD EPYC).", "Our DFT code, r²SCAN DFPT Γ-point phonons, permittivity and Born charges with their ground state (40 atoms, 3×3×3 k-mesh, further k-points of its own for the field's response): 6.8 min on 16 vCPUs (AMD EPYC).", "pydefect, finite-size charge corrections, 10 runs: 2 to 3 s each on 4 vCPUs (AMD EPYC), summing to 24 s.", "Its runs, timed or not, include those on the perfect crystal, and the semilocal search for the defect's structures."]}}